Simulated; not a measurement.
{"property": "core-level binding energies and their shifts (XPS)", "surface": "bare NiAl(110)", "species": "MeOH (methanol), adsorbed whole. Its O is bonded to 1 Al of the surface.", "structure_from": "r²SCAN+rVV10 in our DFT code relaxed it, after a search with a learned potential. It's the lowest structure found in which the adsorbate stays whole, and its reactions, which may lead lower, weren't searched for. In that functional it lies at -0.81 eV from the clean slab and the free adsorbate.", "series": ["Core levels after adsorption of water and the alcohols, ROH, on bare NiAl(110), changing the group R", "Core levels after adsorption of MeOH on bare silicides and aluminides, changing the compound"], "slab": "The slab was cut from the bulk crystal, with 4 atomic layers. The lowest 2 are held at the bulk's places. Here its cell has 32 Ni, 32 Al, C, O and 4 H in all, on 0.92 nm², which makes 1.08 of the added species per nm².", "definition": "A binding energy is the energy that takes one electron out of that atom's core shell, with the other electrons relaxed and the nuclei held, as in the main line of an X-ray photoelectron spectrum (XPS). It counts from the Fermi level. For a shift from a gas, the clean face's work function is added. A shift is this line less the other, so that a positive one is a higher binding energy. Its initial-state part is the change in the depth of the shell's Kohn–Sham level without a hole, and its final-state part is the rest, which is negative where the hole is better screened. Satellites, multiplets and vibrations are left out.", "method": "Plane-wave PAW DFT in VASP 6.6.1, in r²SCAN, RPBE and PBEsol, all on that one structure, with a cutoff of 450 eV, real-space projectors, Gaussian smearing of 0.15 eV, a Γ-centred 3×3 mesh, and the Coulomb kernel cut off across the vacuum. The PAW files are Ni, Al_GW, C, O and H. Each energy is the difference of two self-consistent total energies, with and without the hole (ΔSCF). The hole is spherical and has no spin, and the rest of the core is frozen. The runs have no spin. The electron goes to the Fermi level. Our own classical correction, for a charge and its mirror image with the calculated dipole, takes out the repulsion of the hole's periodic images. Charges are Bader's, from critic2, and count the hole's own. They're only a rough guide to a shift, since a hole makes its atom's basin swell, and the border between two atoms of one element moves easily. So a species' gain of Bader electrons overstates what the hole draws from the slab, most of all where its atom is bonded to the surface. A bond here is a distance within about 0.4 Å of the sum of two covalent radii.", "scale": "The calculation gives only differences, so each functional is made to match one measured line of each element, which no shift depends on: O 1s at 539.9 eV in H2O gas (as given by Ozaki et al., 2016); C 1s at 290.84 eV in CH4 gas (as given by Wang and Chong, 2025); Al 2p3/2 at 72.7 eV from the Fermi level in aluminium (as given by Preobrajenski et al., 2021); Ni 2p3/2 at 852.8 eV from the Fermi level in NiAl (as given by Hsu et al., 1988).", "known_errors": "Our lab check was on faces of metals, clean and with atoms or small molecules. r²SCAN missed 19 measured shifts of the substrate's own top atoms by 0.07 eV on average, or 20% of their mean size (RPBE by 0.06 eV and PBEsol by 0.06 eV), and by 0.1 at most, and had the right sign in 15 of the 15 of 0.2 eV or more. It missed 34 binding energies by 0.20 eV on average, or 0.05% (RPBE by 0.26 eV and PBEsol by 0.27 eV), and by 0.7 at most. In a change of those from one species or surface to another it missed by 0.29 eV, or 23% of the changes' mean size. That met our own marks. It had no case like this one, with such a species on this sort of substrate, so these values' errors may be larger. The scale of Al is set in a metallic crystal, and carries over to other materials less well. On such scales r²SCAN's binding energies of gases were off from measurements by -0.1 to +0.1 eV for Sn, -1.2 to -0.3 eV for Ti, -1.1 to -0.3 eV for Cr, +0.3 to +0.4 eV for Fe and +0.2 to +0.9 eV for Co (at most 0.3%), and no other element was tested. A distance between such a line and another element's has that error too, and shifts between like compounds should be surer. On the molecules by which we chose the PAW files, r²SCAN's shifts differed on average from those of all-electron PySCF, whose whole core relaxes, by 0.03 eV for O (2%; 8 molecules; 0.05 eV in the final-state part alone), 0.05 eV for C (1%; 10 molecules; 0.03 eV in the final-state part alone), 0.15 eV for Al (6%; 6 molecules; 0.09 eV in the final-state part alone) and 0.08 eV for Ni (8%; 3 molecules; 0.23 eV in the final-state part alone). In tests on Al, Cu or Ru, a line moved by 0.02 eV on average and 0.07 at most with the holes twice as far apart, at the same coverage (6 holes, in PBEsol); by 0.01 eV on average and 0.02 at most with a finer k-mesh (6 holes, in PBEsol); by 0.04 eV on average and 0.14 at most with a cutoff of 600 eV and exact projectors (6 holes, in r²SCAN). At the top of a tall species the holes' distance moved one by 0.11 eV. No thicker slab of a metal was tested. No shift of a surface species from a free molecule was checked against measurements, and such a one also has the error of the face's vacuum level. The lines are for this coverage, and include the field of the species in the other cells. In three PBEsol tests outside metals, a quarter of the coverage moved a line by 0.14 to 0.37 eV, or 14 to 27% of the species' change to the vacuum level. A line also depends on its structure: bonds 0.02 Å shorter moved one molecule's Hf 4f by 0.22 eV.", "substrate": {"about": "Its own lines are of a hole in a supercell of 128 atoms of the bulk crystal, at the slab's calculated lattice. The scales' crystals have lattices of their own, so even a pure metal's line can differ a little from the one that sets its scale.", "binding_energy_eV": {"Ni 2p3/2": {"r²SCAN": 852.87, "RPBE": 852.87, "PBEsol": 852.87}, "Al 2p3/2": {"r²SCAN": 72.42, "RPBE": 72.48, "PBEsol": 72.46}}, "clean_face's_work_function_eV": {"r²SCAN": 4.83, "RPBE": 4.62, "PBEsol": 4.81}, "work_function_with_the_species_in_r²SCAN_eV": 3.81}, "lines": [{"line": "O 1s", "atom": "O1", "which_is": "O in MeOH, bonded to H and C, and to Al of the surface", "atoms_like_it_with_itself": 1, "bond_lengths_ang": {"H": [0.97], "C": [1.45], "surface Al": [2.0]}, "height_over_the_clean_face's_outermost_heavy_atom_ang": 2.1, "binding_energy_eV": {"r²SCAN": 533.91, "RPBE": 533.85, "PBEsol": 533.89}, "shifts": [{"from": "free MeOH's O bonded to H and C", "eV": {"r²SCAN": -0.36, "RPBE": -0.63, "PBEsol": -0.47}, "initial-state_part_in_r²SCAN_eV": 2.87, "final-state_part_in_r²SCAN_eV": -3.23}], "in_r²SCAN": {"bader_charge_without_and_with_the_hole_e": [-1.32, -0.92], "species'_gain_of_bader_electrons_with_the_hole": 0.45, "correction_for_the_hole's_images_already_included_eV": -0.04}}, {"line": "C 1s", "atom": "C2", "which_is": "C in MeOH, bonded to 3 H and O", "atoms_like_it_with_itself": 1, "bond_lengths_ang": {"H": [1.09, 1.09, 1.09], "O": [1.45]}, "height_over_the_clean_face's_outermost_heavy_atom_ang": 3.1, "binding_energy_eV": {"r²SCAN": 286.89, "RPBE": 286.79, "PBEsol": 286.72}, "shifts": [{"from": "free MeOH's C bonded to 3 H and O", "eV": {"r²SCAN": -0.79, "RPBE": -1.03, "PBEsol": -0.94}, "initial-state_part_in_r²SCAN_eV": 1.74, "final-state_part_in_r²SCAN_eV": -2.53}], "in_r²SCAN": {"bader_charge_without_and_with_the_hole_e": [0.41, -0.69], "species'_gain_of_bader_electrons_with_the_hole": 0.47, "correction_for_the_hole's_images_already_included_eV": -0.1}}, {"line": "Al 2p3/2", "atom": "Al3", "which_is": "surface Al bonded to 6 Ni and 2 Al, and to O of the species", "atoms_like_it_with_itself": 1, "bond_lengths_ang": {"Ni": [2.49, 2.5, 2.52, 2.52, 2.66, 2.66], "Al": [2.87, 2.88], "species O": [2.0]}, "height_over_the_clean_face's_outermost_heavy_atom_ang": 0.2, "binding_energy_eV": {"r²SCAN": 72.84, "RPBE": 72.88, "PBEsol": 72.86}, "shifts": [{"from": "the substrate's own line", "eV": {"r²SCAN": 0.41, "RPBE": 0.41, "PBEsol": 0.4}, "initial-state_part_in_r²SCAN_eV": 0.51, "final-state_part_in_r²SCAN_eV": -0.1}], "in_r²SCAN": {"bader_charge_without_and_with_the_hole_e": [1.76, 0.33], "correction_for_the_hole's_images_already_included_eV": 0.0}}], "agreement_of_the_functionals": {"shifts_whose_sign_they_agree_on": 3, "shifts_whose_sign_they_disagree_on": 0, "their_mean_span": "0.17 eV, or 33% of the shifts' mean size"}, "clean_face's_top_atoms'_binding_energies_in_r²SCAN_eV": ["Al bonded to 6 Ni and 4 Al, 0.0 Å deep: 72.25", "Al bonded to 8 Ni and 6 Al, 2.1 Å deep: 72.27"], "structure": {"about": "In Å, with z along the outward normal. The atoms with lines are numbered, and the rest of the species and the slab's nearest atoms follow.", "cell_ang": [[11.43, 0.0, 0.0], [-5.715, 8.082, 0.0], [0.0, 0.0, 21.0]], "atoms": ["O1 0.00 0.00 0.00", "C2 0.56 0.93 0.97", "Al3 -0.01 0.25 -1.98", "H 0.14 1.90 0.72", "H 0.25 0.62 1.96", "H 1.64 0.97 0.87", "H 0.34 -0.90 0.14", "Ni -1.44 2.26 -2.35", "Ni 1.43 2.26 -2.35", "Ni -1.45 -1.79 -2.36", "Ni 1.43 -1.79 -2.35", "Ni -1.42 0.24 -4.24", "Ni 1.40 0.23 -4.24", "Al -2.88 0.24 -2.15", "Al 2.87 0.24 -2.17", "Al -0.01 2.26 -4.24", "Al -0.01 -1.79 -4.24"]}, "run_times": ["the ground state of a slab in VASP, in PBEsol and then RPBE and then r²SCAN (70 atoms): 1,066 s on 16 vCPUs (Intel Xeon).", "a core hole of a slab in VASP, in PBEsol and then RPBE and then r²SCAN, 3 runs (70 atoms): 657 to 1,032 s each on 16 vCPUs (AMD EPYC)."]}